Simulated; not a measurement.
{"material": "amorphous SiO₂/largely crystalline HfO₂ with an oxide layer of 50% Ca and 50% Ta", "family": "dipole layers between amorphous silica and largely crystalline hafnia", "design": {"dopant": "Ta", "codopant": "Ca", "share": 50}, "added_cations_1e14_per_cm2": {"Ca": 3.63, "Ta": 3.63}, "method": "Learned potentials made this structure. NEP89 quenched the two films, and PET-MAD relaxed them, and then, with every mass set to 25 u, melted the middle of the stack at 5000 K, held it at 3200 K for 4.5 ps, cooled it to 1400 K in 9 ps and then to 100 K, and relaxed it. r²SCAN at 500 eV (PAW, Γ point, dipole correction) then relaxed it for up to 12 steps, towards 0.12 eV/Å. Atoms tagged 0 stayed where the potentials put them, and those tagged 2 moved as one body. The undoped stacks' and crystalline oxides' values were calculated beforehand in the DFT code, with the same PAW files. A threshold shift is the vacuum step of a blank, which is the same stack with a layer of HfO₂, less this stack's.", "check_against_measurements": "This method missed its check: for six elements, differences between mean shifts were 0.32 V off, where 0.25 was allowed and predicting no change gives 0.44. That supports a large change's direction, and not its size. The other quantities are unchecked. No measured shift was compared for Ca.", "limits": "There is no silicon channel, gate metal or fixed charge, and the layer was put at the interface by hand. The potentials have no explicit long-range electrostatics. PET-MAD's energies favour large dipoles more than r²SCAN's do, so it probably exaggerates differences between layers. The slab's free faces can set its gap. The melt's height is fixed by an assumed volume for each oxide, which the added thickness mostly repeats.", "note": "This is one small glass. Its step scatters from glass to glass by 0.6 to 1.2 V, depending on the layer, so only the mean of many is a prediction. A state's shares are as the DFT code divides it among the atoms, and another division would give other shares.", "zero_of_the_shifts": "The blank only adds HfO₂ to HfO₂, which should shift nothing, yet its vacuum step lies 0.26 ± 0.05 V from that of the stack with no layer, for an unknown cause. So the zero of these shifts is unsure by about that much, and those from the blank were mostly more negative than the measured ones.", "threshold_shift_of_all_cells_V": {"mean": -0.554, "standard_error": 0.076, "cells": 128, "mean_from_the_stack_with_no_layer": -0.289}, "r2SCAN": {"vacuum_step_hafnia_less_silica_eV": 0.456, "slab_gap_eV": 3.601, "highest_filled_state_shares": {"Si": 0.0, "O": 0.94, "Hf": 0.06, "Ta": 0.0, "Ca": 0.0}, "lowest_empty_state_shares": {"Si": 0.02, "O": 0.39, "Hf": 0.27, "Ta": 0.31, "Ca": 0.01}, "threshold_shift_V": -1.617, "largest_force_left_eV_per_angstrom": 0.084, "dopants": {"Ca": {"effective_coordination_number": 4.63, "oxygen_bond_angstrom": 2.34, "share_of_its_oxygens_on_Si": 0.53, "share_of_its_oxygens_on_Hf": 0.29}, "Ta": {"effective_coordination_number": 4.79, "oxygen_bond_angstrom": 1.924, "share_of_its_oxygens_on_Si": 0.06, "share_of_its_oxygens_on_Hf": 0.72}}, "Si_O_Si_bridges": 43, "oxygens_on_one_Si": 10, "O_O_bonds": 0}, "structure_from_the_learned_potentials": {"cell_angstrom": [10.5, 10.5, 30.0], "elements": "Si Si O O Si O Si O Si Si O O O O O O Si O O Si O O Si O O O O O Si O O O O Si O O Si Si O O Si O Si Si O O Si Si O O O O O O Si O O O O O O O Si O O Si O Si Si O O Si O O O O O O Hf O Hf O O O Hf O O O O O O O Hf O O Hf O O O Hf O Hf Hf Hf Hf O Hf O Hf Hf O Hf O O O O O Hf O O Hf Hf O O Hf Hf O O O O O O O O O Hf Hf O O O Hf O Hf Hf O O O Ta Ca O O O Ta O O O O O Ta Ca Ca O O Ca Ta O", "tags": "0101000011100001110111100100111111100110000111000101011000111001111011102221111221112111112212221111212212212112212121122121211112111222112111121111111111111111111111", "positions_angstrom": [[4.026, 0.804, 6.453], [6.711, 2.594, 15.13], [7.85, 9.579, 5.606], [8.066, 6.549, 10.111], [6.425, 9.243, 6.364], [7.815, 1.216, 8.82], [9.622, 6.257, 6.282], [5.628, 2.714, 9.1], [2.692, 8.357, 13.018], [2.818, 2.439, 11.106], [2.398, 6.981, 12.122], [0.784, 2.546, 5.762], [5.471, 4.987, 5.813], [0.204, 5.222, 5.581], [9.85, 6.064, 7.9], [6.084, 7.794, 10.077], [7.017, 2.26, 9.8], [1.983, 10.029, 9.955], [6.724, 6.075, 7.874], [6.583, 6.339, 9.441], [10.23, 4.398, 9.924], [3.707, 3.705, 10.619], [9.189, 3.921, 11.05], [9.876, 7.841, 5.935], [8.093, 5.905, 5.772], [3.968, 9.277, 12.546], [2.8, 4.302, 5.701], [1.184, 4.244, 7.774], [7.589, 7.958, 10.887], [6.566, 1.412, 11.105], [1.684, 5.922, 9.604], [2.19, 1.967, 9.654], [6.876, 2.69, 13.487], [4.71, 4.032, 9.405], [5.593, 5.228, 10.032], [3.598, 0.368, 7.986], [8.024, 10.09, 8.73], [2.106, 7.202, 10.451], [4.626, 4.572, 15.174], [4.524, 2.376, 6.296], [1.084, 0.961, 6.065], [5.212, 10.276, 5.98], [9.383, 9.387, 6.176], [9.711, 1.094, 12.437], [9.154, 4.908, 12.304], [3.775, 1.147, 11.567], [1.238, 4.073, 6.162], [2.177, 0.593, 8.775], [4.113, 4.438, 7.953], [5.647, 0.424, 13.304], [6.049, 7.687, 5.966], [3.365, 7.86, 9.82], [2.629, 0.649, 5.584], [8.108, 9.357, 10.173], [6.866, 1.265, 12.691], [6.734, 9.429, 7.966], [9.28, 9.691, 7.782], [1.032, 0.646, 7.652], [7.805, 3.598, 10.206], [1.942, 2.827, 12.383], [0.644, 8.019, 10.56], [10.432, 10.447, 5.483], [4.257, 4.004, 6.396], [8.262, 0.516, 12.878], [5.254, 2.161, 15.579], [0.895, 9.528, 11.093], [10.239, 0.088, 11.257], [0.467, 5.274, 8.794], [4.063, 0.389, 13.004], [7.532, 7.798, 12.432], [1.482, 9.366, 12.598], [6.55, 6.152, 6.279], [5.491, 9.746, 23.705], [7.956, 8.327, 22.362], [2.941, 9.869, 23.818], [9.386, 7.172, 17.573], [8.555, 9.818, 20.347], [0.244, 8.143, 21.847], [6.962, 10.373, 17.16], [10.464, 9.897, 23.861], [9.792, 1.323, 23.508], [5.368, 0.833, 18.03], [5.071, 6.117, 19.153], [3.791, 6.537, 16.541], [9.559, 4.66, 23.375], [1.712, 7.882, 17.335], [7.639, 1.442, 15.851], [1.277, 4.985, 17.529], [8.317, 2.534, 20.775], [0.167, 4.653, 21.739], [3.052, 6.527, 23.746], [7.98, 4.475, 22.191], [1.396, 2.751, 18.143], [0.556, 2.986, 23.655], [8.425, 6.352, 23.836], [6.712, 9.931, 22.135], [9.565, 2.45, 11.595], [4.989, 9.61, 16.084], [5.284, 5.038, 21.67], [3.889, 4.627, 19.919], [5.52, 1.27, 21.899], [5.396, 8.04, 19.511], [4.195, 8.209, 23.256], [1.885, 2.982, 22.129], [3.941, 1.025, 16.536], [2.708, 8.236, 21.842], [1.597, 9.932, 22.212], [9.971, 6.072, 19.669], [4.247, 1.023, 23.509], [9.351, 1.099, 19.948], [9.978, 3.144, 18.922], [9.618, 8.002, 23.413], [0.365, 6.412, 23.717], [5.462, 7.947, 21.578], [2.786, 4.774, 21.901], [5.701, 9.997, 20.294], [5.773, 1.713, 24.517], [4.359, 0.988, 19.913], [8.197, 9.367, 15.906], [8.643, 2.932, 24.217], [6.921, 6.301, 22.318], [8.732, 4.405, 20.07], [8.031, 0.842, 22.787], [0.188, 1.101, 21.721], [4.315, 4.91, 23.41], [1.544, 2.436, 14.411], [4.752, 2.89, 20.046], [2.544, 10.104, 20.259], [2.198, 6.272, 19.903], [3.472, 2.987, 23.579], [0.285, 8.53, 19.239], [2.785, 8.01, 14.555], [2.041, 3.254, 20.025], [5.544, 6.739, 23.693], [2.725, 1.118, 21.987], [1.679, 6.436, 22.148], [8.732, 2.809, 17.141], [8.23, 1.072, 18.208], [6.004, 4.265, 24.197], [7.623, 6.535, 20.375], [1.726, 9.787, 18.52], [2.429, 10.075, 16.508], [8.82, 7.967, 19.502], [6.833, 2.78, 23.277], [6.979, 6.693, 15.715], [3.14, 0.967, 14.189], [7.066, 8.558, 18.369], [8.572, 7.558, 15.929], [0.522, 5.786, 13.279], [2.941, 1.284, 18.343], [0.082, 1.29, 13.753], [7.465, 3.894, 15.744], [0.946, 6.542, 18.533], [3.716, 4.182, 17.876], [2.586, 2.628, 16.203], [0.037, 2.686, 16.336], [1.745, 4.476, 14.649], [7.752, 4.227, 18.365], [3.482, 8.396, 16.401], [6.018, 5.194, 17.167], [7.511, 5.812, 13.568], [3.907, 8.722, 18.363], [0.463, 0.855, 18.649], [4.61, 9.503, 10.129], [3.124, 4.721, 16.106], [9.529, 6.829, 14.532]]}, "structure_after_r2SCAN": {"cell_angstrom": [10.5, 10.5, 30.0], "elements": "Si Si O O Si O Si O Si Si O O O O O O Si O O Si O O Si O O O O O Si O O O O Si O O Si Si O O Si O Si Si O O Si Si O O O O O O Si O O O O O O O Si O O Si O Si Si O O Si O O O O O O Hf O Hf O O O Hf O O O O O O O Hf O O Hf O O O Hf O Hf Hf Hf Hf O Hf O Hf Hf O Hf O O O O O Hf O O Hf Hf O O Hf Hf O O O O O O O O O Hf Hf O O O Hf O Hf Hf O O O Ta Ca O O O Ta O O O O O Ta Ca Ca O O Ca Ta O", "tags": "0101000011100001110111100100111111100110000111000101011000111001111011102221111221112111112212221111212212212112212121122121211112111222112111121111111111111111111111", "positions_angstrom": [[4.026, 0.804, 6.453], [7.068, 2.618, 14.901], [7.85, 9.579, 5.606], [8.099, 6.556, 10.092], [6.425, 9.243, 6.364], [7.815, 1.216, 8.82], [9.622, 6.257, 6.282], [5.628, 2.714, 9.1], [2.972, 8.337, 12.801], [2.793, 2.515, 11.02], [2.746, 7.013, 11.828], [0.784, 2.546, 5.762], [5.471, 4.987, 5.813], [0.204, 5.222, 5.581], [9.85, 6.064, 7.9], [6.097, 7.768, 10.113], [7.017, 2.249, 9.79], [2.13, 10.032, 9.972], [6.724, 6.075, 7.874], [6.613, 6.334, 9.447], [10.22, 4.355, 9.87], [3.662, 3.794, 10.549], [9.238, 3.809, 11.016], [9.876, 7.841, 5.935], [8.093, 5.905, 5.772], [4.087, 9.386, 12.195], [2.8, 4.302, 5.701], [1.184, 4.244, 7.774], [7.616, 7.948, 10.9], [6.599, 1.297, 11.018], [1.717, 5.838, 9.611], [2.149, 1.992, 9.596], [7.14, 2.646, 13.259], [4.73, 4.046, 9.393], [5.633, 5.217, 10.028], [3.598, 0.368, 7.986], [8.024, 10.09, 8.73], [2.278, 7.201, 10.21], [5.11, 4.654, 14.76], [4.524, 2.376, 6.296], [1.084, 0.961, 6.065], [5.212, 10.276, 5.98], [9.383, 9.387, 6.176], [9.825, 0.996, 12.345], [9.296, 4.764, 12.284], [3.844, 1.301, 11.438], [1.238, 4.073, 6.162], [2.177, 0.593, 8.775], [4.113, 4.438, 7.953], [5.739, 0.433, 13.216], [6.049, 7.687, 5.966], [3.415, 7.824, 9.34], [2.629, 0.649, 5.584], [8.109, 9.343, 10.158], [7.004, 1.174, 12.577], [6.734, 9.429, 7.966], [9.28, 9.691, 7.782], [1.032, 0.646, 7.652], [7.803, 3.574, 10.228], [1.877, 2.932, 12.249], [0.812, 7.989, 10.416], [10.432, 10.447, 5.483], [4.257, 4.004, 6.396], [8.376, 0.39, 12.774], [5.605, 2.268, 15.378], [1.028, 9.447, 11.065], [10.337, -0.043, 11.186], [0.467, 5.274, 8.794], [4.184, 0.455, 12.793], [7.611, 7.753, 12.437], [1.621, 9.218, 12.554], [6.55, 6.152, 6.279], [6.015, 9.695, 23.392], [8.481, 8.276, 22.05], [3.466, 9.819, 23.506], [9.961, 7.179, 17.257], [9.085, 9.776, 20.042], [0.756, 8.076, 21.529], [7.446, 10.316, 16.874], [10.989, 9.846, 23.549], [10.317, 1.272, 23.196], [5.856, 0.802, 17.736], [5.608, 6.084, 18.874], [4.293, 6.498, 16.257], [10.084, 4.609, 23.063], [2.245, 7.841, 17.051], [7.981, 1.448, 15.594], [1.806, 4.93, 17.237], [8.834, 2.493, 20.449], [0.674, 4.601, 21.414], [3.577, 6.476, 23.433], [8.505, 4.424, 21.879], [1.893, 2.731, 17.897], [1.081, 2.935, 23.342], [8.95, 6.302, 23.524], [7.237, 9.88, 21.823], [9.603, 2.298, 11.425], [5.505, 9.597, 15.806], [5.812, 4.983, 21.355], [4.425, 4.602, 19.621], [6.045, 1.22, 21.587], [5.95, 8.003, 19.214], [4.72, 8.158, 22.944], [2.41, 2.931, 21.817], [4.387, 1.014, 16.287], [3.233, 8.185, 21.53], [2.122, 9.882, 21.899], [10.505, 6.027, 19.348], [4.772, 0.972, 23.197], [9.861, 1.052, 19.638], [10.456, 3.122, 18.579], [10.142, 7.951, 23.101], [0.89, 6.362, 23.405], [5.987, 7.898, 21.268], [3.311, 4.723, 21.589], [6.238, 9.948, 19.983], [6.298, 1.662, 24.204], [4.884, 0.932, 19.624], [8.729, 9.38, 15.613], [9.168, 2.882, 23.905], [7.446, 6.25, 22.006], [9.244, 4.383, 19.782], [8.556, 0.792, 22.475], [0.711, 1.054, 21.4], [4.84, 4.859, 23.098], [1.708, 2.428, 14.334], [5.223, 2.845, 19.752], [3.084, 10.053, 19.952], [2.739, 6.219, 19.595], [3.996, 2.936, 23.267], [0.829, 8.488, 18.965], [3.305, 7.977, 14.29], [2.537, 3.233, 19.714], [6.069, 6.688, 23.38], [3.25, 1.067, 21.675], [2.204, 6.386, 21.835], [9.14, 2.789, 16.877], [8.724, 1.036, 17.904], [6.528, 4.215, 23.884], [8.166, 6.48, 20.06], [2.236, 9.742, 18.231], [2.938, 10.02, 16.244], [9.371, 7.922, 19.21], [7.358, 2.729, 22.965], [7.472, 6.708, 15.565], [3.292, 0.976, 14.011], [7.615, 8.524, 18.074], [9.086, 7.564, 15.643], [0.835, 5.573, 12.963], [3.438, 1.258, 18.078], [0.272, 1.221, 13.59], [7.885, 3.905, 15.45], [1.488, 6.494, 18.23], [4.3, 4.166, 17.54], [2.985, 2.624, 15.986], [0.413, 2.688, 15.967], [2.172, 4.473, 14.436], [8.214, 4.185, 18.091], [4.023, 8.362, 16.134], [6.478, 5.182, 16.933], [7.648, 5.705, 13.518], [4.464, 8.674, 18.069], [0.97, 0.828, 18.33], [4.652, 9.473, 9.851], [3.638, 4.685, 15.778], [9.974, 6.798, 14.23]]}, "run_times": ["melt and quench of 2 cells with the learned potential PET-MAD, 64 runs (166 atoms): 2,098 to 5,606 s each on 4 vCPUs (AMD EPYC, Intel Xeon).", "r²SCAN relaxation, 128 runs (166 atoms): 123 to 838 s each on 16 vCPUs (AMD EPYC, Intel Xeon).", "HSE06 single point, 4 runs (166 atoms): 647 to 908 s each on 16 vCPUs (AMD EPYC, Intel Xeon)."]}